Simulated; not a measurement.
{"formula": "C24H24N10O8Zn", "space_group": "P-1", "property": "spin–orbit splittings at the band edges", "method": {"name": "r²SCAN with spin–orbit coupling", "program": "dft", "known_error": "In our tests on 11 semiconductors with no atom heavier than tellurium, r²SCAN's split-off energies were typically 5% under the measured ones (in Carrier and Wei, arXiv:cond-mat/0403409), while its gaps are usually too narrow, and its spin splittings have had only one test against measurement (Sakano et al., arXiv:1205.3005)."}, "notes": ["The bands, and so the gap, were made self-consistent with spin–orbit coupling, with no atom moved.", "The crystal has an inversion, which with time reversal keeps every level twofold, so no band's spins are split.", "Coordinates of k are in the reciprocal axes of the conventional cell.", "The remaining notes are on the crystal's structure and ground state.", "In a crystal of molecules, the gap in r²SCAN+rVV10 was typically 35 to 45% narrower than by G₀W₀ in our tests."], "values": {"r²SCAN_gap_without_the_coupling_eV": 2.41, "r²SCAN_gap_with_the_coupling_eV": 2.41, "valence_top_at": "zone-boundary point k = (0.5, 0, 0)", "conduction_bottom_at": "zone-boundary point k = (0.5, 0, 0)", "valence_spin_splitting_meV": 0, "valence_spin_splitting_coefficient_α_eV_Å": 0, "conduction_spin_splitting_meV": 0, "conduction_spin_splitting_coefficient_α_eV_Å": 0}, "structure": {"cell": {"a": 7.723, "b": 8.321, "c": 11.499, "alpha": 83.25, "beta": 71.72, "gamma": 64.91}, "sites": [["Zn", "1a", 0, 0, 0], ["C", "2i", 0.0273, 0.2378, 0.5093], ["C", "2i", 0.0625, 0.427, 0.1842], ["C", "2i", 0.0463, 0.1256, 0.6087], ["C", "2i", 0.1205, 0.4517, 0.8314], ["C", "2i", 0.1265, 0.298, 0.8967], ["C", "2i", 0.171, 0.3037, 0.4573], ["C", "2i", 0.2074, 0.6245, 0.0765], ["C", "2i", 0.2285, 0.4658, 0.1369], ["C", "2i", 0.3034, 0.4783, 0.7772], ["C", "2i", 0.3305, 0.256, 0.5058], ["C", "2i", 0.3354, 0.1441, 0.6063], ["C", "2i", 0.5046, 0.6926, 0.5478], ["O", "2i", 0.1384, 0.0289, 0.1315], ["O", "2i", 0.2653, 0.8914, 0.8582], ["O", "2i", 0.3707, 0.016, 0.2044], ["O", "2i", 0.4501, 0.8568, 0.0439], ["N", "2i", 0.0328, 0.7412, 0.0606], ["N", "2i", 0.1979, 0.0798, 0.6564], ["N", "2i", 0.3156, 0.5791, 0.684], ["N", "2i", 0.3223, 0.9663, 0.1259], ["N", "2i", 0.4955, 0.5962, 0.6436], ["H", "2i", 0.0613, 0.9312, 0.348], ["H", "2i", 0.0729, 0.3037, 0.2304], ["H", "2i", 0.0971, 0.7267, 0.5276], ["H", "2i", 0.1635, 0.3904, 0.3795], ["H", "2i", 0.2401, 0.9517, 0.7804], ["H", "2i", 0.2654, 0.203, 0.9122], ["H", "2i", 0.3317, 0.6628, 0.0399], ["H", "2i", 0.3725, 0.3759, 0.1479], ["H", "2i", 0.3757, 0.9098, 0.8684], ["H", "2i", 0.3821, 0.7447, 0.5065], ["H", "2i", 0.4295, 0.408, 0.8146], ["H", "2i", 0.4565, 0.1036, 0.6475]], "relaxed_in": "r²SCAN+rVV10", "starting_structure": "a measured one from the Crystallography Open Database"}, "ground_state": {"method": "r²SCAN+rVV10", "program": "dft", "energy_above_hull_meV_per_atom": 366, "magnetic_order": "none"}, "notes_on_the_results": {"notes": ["Without the coupling, neither edge is a threefold level that lies clear of the other bands, so no split-off energy is given.", "The remaining notes are on the crystal's structure and ground state.", "Its volume ends 8% smaller than in the measured structure from which it began. The calculation leaves out thermal and zero-point expansion."]}, "run_times": {"this_property": ["r²SCAN single point, 2 runs (67 atoms): 8 s (18 k-points) and 48 s (75 k-points) on 16 vCPUs (Intel Xeon).", "r²SCAN single point with band energies, 2 runs (67 atoms, 18 k-points): 18 s (bands at 7 k-points) and 29 s (bands at 96 k-points) on 16 vCPUs (Intel Xeon).", "r²SCAN+SOC single point with band energies (67 atoms, 18 k-points, with a search for the band edges over many further k-points): 47 s on 16 vCPUs (Intel Xeon).", "Together these used 40 vCPU-minutes."]}}